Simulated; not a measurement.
{"property": "formation energy and charge levels of a defect in a 2D semiconductor or insulator", "host": "monolayer ZrS₂ (1T)", "formula": "ZrS2", "defect": "I on a site of S", "symbol": "I_S", "series": ["Atoms on a site of S, in monolayer ZrS₂, with what is put in changing", "Monolayers with I on the site of an anion, with the host changing"], "method": "Plane-wave PAW DFT in our DFT code, on a free-standing monolayer that repeats only in its plane, with no symmetry and no vibrations. r²SCAN+rVV10 made 44 rough relaxations in a cell of 36 sites at one k-point, from different sites, remade bonds, random moves and net spins, and from the lowest neutral shapes among 120 relaxations in a learned potential. The search had no starts from the learned potential PET-MAD. In 3,051 other cases its starts gave a neutral form over 0.1 eV (4% of a typical gap) below the other first starts' in 1.0%, and such a form of another defect in 2.4%. That test covered only neutral states. r²SCAN+rVV10 relaxed the lowest few at each charge in the main cell of 108 sites at Γ, and HSE06, which has no dispersion here, relaxed the lowest few of those, and each charge's shape at the next. r²SCAN+rVV10 also tried HSE06's lowest. rev-vdW-DF2 relaxed only r²SCAN+rVV10's lowest, or failing that HSE06's. Each of these three functionals has its own lattice, which is held. Forces were brought under 0.025 eV/Å. The charges from −2 to +2 were tried. The screened hybrid is a single point on HSE06's structure. It is r²SCAN with a share of exact exchange that follows the sheet's calculated screening, from 9% at short range to 100% at long range. Spin–orbit coupling is only in the values that name it, which are single points with any moment along the normal. Each listed charge's lowest state in the main cell was tested by our DFT code's search for lower electronic states. A charged cell is corrected to a lone defect by our own form of the dielectric-slab correction (after Komsa and others, Phys. Rev. X 4, 031044), with r²SCAN+rVV10's static polarisabilities and the far atoms' potentials.", "lab_check_and_known_error": "This kind missed its lab check for levels, sites and ionisation energies, and passed it for the type of doping. The levels were measured by tunnelling in Mo and W dichalcogenides on substrates, while these sheets are free, and are themselves uncertain by 0.1 to 0.35 eV. With spin–orbit shifts added, HSE06's one-electron levels missed 21 measured depths by 0.30 eV on average (14% of the gap, against a mark of 10%), mostly by being shallower, and ordered 87% of clearly different pairs rightly. Its charge transition levels missed 12 by 0.29 eV (15%), the screened hybrid's by 0.27 (14%), and both ordered only 55% rightly. HSE06 had the measured type of doping in 24 of 26 cases, and the site, shape or spin in 10 of 14, some of them measured on thicker crystals, and two hosts' ionisation energies missed by 3% on average. Before doubtful measurements were set aside those were 25 of 29, 10 of 15 and, for three hosts, 6%. No formation energy was checked against a measurement. In r²SCAN+rVV10, and mostly in Mo and W dichalcogenides, a cell about twice as large moved formation energies and levels by 0.02 eV on average (under 1% of the mean energy or gap), though a shallow carrier's can move by 0.2. In that functional VASP repeated 49 formation energies to 0.02 eV on average (0.7% of their mean size), and 99 levels to under 0.01 eV (0.3% of the gap). In 59 cases from across this kind, a search with three times the starts found an HSE06 state that was over 0.1 eV lower (4% of a typical gap) at 10 of 195 charges, by up to 0.85 eV, though at none in a Mo or W dichalcogenide.", "definitions": "A defect counts as named while its guests stay near their sites and no other atom leaves its own by most of a bond. Other defects of the same atoms, such as swaps, weren't searched in full. Charge transition levels are thermodynamic, between the lowest shapes and spins found at each charge, and include the weakly screened energy of charging a sheet in vacuum. Of the band gaps, only the screened hybrid's and G₀W₀'s have that energy too, so a level just beyond another method's edge (a negative depth) can be inside a free sheet's gap. The screened hybrid's depths can be a few tenths of an eV too large, as its gap is mostly wider than G₀W₀'s and lacks spin–orbit coupling. A substrate or a dielectric would narrow the gap, and make donors and acceptors shallower. A carrier spreads over the cell if its mean weight on the outer half of the atoms is over 60% of that on all. A charge that is only such a carrier isn't counted, and a method that doesn't hold a charge has no value for its levels. A defect that is positive at mid-gap acts as a donor, and one that is negative as an acceptor, while a neutral one may still be a deep trap. There two charges are given where a level lies within 0.1 eV, and a neutral defect's spread carrier counts as given up. The screening length is 2π times the in-plane polarisability. One-electron levels are Kohn–Sham eigenvalues above that method's valence band, aligned by the far atoms with no charge correction. They're among the ten bands on either side of the last filled one, less those that spread over the cell. Without spin or spin–orbit coupling each holds two electrons. HSE06's solid reservoirs have r²SCAN+rVV10's cells, which are scaled to its own minimum unless they hold layers, chains or molecules. In a limit that is rich in one of the host's elements, the monolayer sets the other's, and no further compound is considered. A method in which the monolayer is unstable against its elements has no such limits. Heights count from the bent sheet, and nearest atoms are in Å from the defect's middle, with z along the normal. Moments are Hirshfeld's. A small v is a vacancy.", "notes": ["At the charge +2, r²SCAN+rVV10 didn't hold a further hole at the defect.", "At the charge -1, r²SCAN+rVV10 didn't hold a further electron at the defect.", "At the charge -2, r²SCAN+rVV10 didn't hold a further electron at the defect."], "host_values": {"lattice_constants_Å": {"HSE06": [3.678], "r²SCAN+rVV10": [3.678], "rev-vdW-DF2": [3.664]}, "bonds_in_HSE06_Å": {"Zr–S": [2.56]}, "band_gap_eV": {"HSE06": 2.05, "screened hybrid": 2.86, "r²SCAN+rVV10": 1.54, "rev-vdW-DF2": 1.14, "r²SCAN+rVV10 with spin–orbit coupling": 1.49, "G₀W₀ from r²SCAN, on HSE06's structure": 2.77}, "valence_band_from_the_vacuum_eV": {"HSE06": -7.11, "screened hybrid": -7.51, "r²SCAN+rVV10": -6.8, "rev-vdW-DF2": -6.59, "r²SCAN+rVV10 with spin–orbit coupling": -6.76}, "static_screening_length_in_r²SCAN+rVV10_Å": 122.3, "carriers_trapped_by_the_perfect_sheet": {"about": "In the same cells and methods, the sheet with no defect was searched for a pair of holes or of electrons that traps itself, from joined atoms and broken bonds, and in HSE06 for a single carrier, from a few distortions. A positive depth means that they are lower trapped than in the band, and a negative one that the state is metastable. No barrier to trapping was calculated, and none of this was checked against a measurement.", "states": [{"carriers": "two holes", "structure_in_HSE06": "Of the host's atoms, these have drawn together: S–S from 3.68 to 2.08 Å. Of the host's atoms, these have drawn apart: S–Zr from 2.56 to 3.67 Å (×2). The sheet bends by 0.3 Å across the cell.", "transition": "(+2/0)", "above_the_valence_band_eV": {"HSE06": -0.04, "screened hybrid": 0.24, "r²SCAN+rVV10": -0.44}}]}, "formation_energy_eV_per_formula_unit": {"HSE06": -5.29, "r²SCAN+rVV10": -5.19, "rev-vdW-DF2": -4.7}}, "formation_energy_when_neutral_eV": {"caution": "Some of these results are doubtful; see the notes after them.", "from solid I (Cmce) and α-S": {"HSE06": 0.95, "r²SCAN+rVV10": 0.87, "rev-vdW-DF2": 0.72}, "on the two limits": "They are lower bounds, since a guest's own compounds with the host's elements may form first, which can raise them by several eV.", "Zr-rich, with I from solid I (Cmce)": {"HSE06": -1.69, "r²SCAN+rVV10": -1.73, "rev-vdW-DF2": -1.63}, "S-rich, with I from solid I (Cmce)": {"HSE06": 0.95, "r²SCAN+rVV10": 0.87, "rev-vdW-DF2": 0.72}, "notes_on_the_results": {"caution": ["A carrier spreads over the cell, so this value depends on the cell's size. In r²SCAN+rVV10 it moves by +0.09 eV from Γ to the zone's boundary."]}}, "charge_with_the_Fermi_level_at_mid_gap": {"HSE06": "+1", "screened hybrid": "+1", "r²SCAN+rVV10": "+1", "rev-vdW-DF2": "+1"}, "charges_stable_within_the_gap": {"HSE06": [1, 0], "screened hybrid": [1, 0]}, "charge_transition_levels": [{"transition": "(+1/0)", "caution": "Some of these results are doubtful; see the notes after them.", "from_the_vacuum_eV": {"HSE06": -5.31, "screened hybrid": -5.31, "r²SCAN+rVV10": -5.48, "rev-vdW-DF2": -5.66, "r²SCAN+rVV10 with spin–orbit coupling": -5.48}, "above_the_valence_band_eV": {"HSE06": 1.8, "screened hybrid": 2.2, "r²SCAN+rVV10": 1.32, "rev-vdW-DF2": 0.93, "r²SCAN+rVV10 with spin–orbit coupling": 1.28}, "below_the_conduction_band_eV": {"HSE06": 0.26, "screened hybrid": 0.66, "r²SCAN+rVV10": 0.22, "rev-vdW-DF2": 0.21, "r²SCAN+rVV10 with spin–orbit coupling": 0.22}, "notes_on_the_results": {"caution": ["A carrier spreads over the cell, so this is a shallow, band-like level whose depth is mostly set by the cell's size, above all in the screened hybrid. In r²SCAN+rVV10 it moves by +0.07 eV from Γ to the zone's boundary."]}}], "agreement_of_the_methods": "HSE06, r²SCAN+rVV10 and rev-vdW-DF2 agree on the sign of the formation energy from the elements, and span 0.23 eV, or 24% of the largest. HSE06, screened hybrid, r²SCAN+rVV10 and rev-vdW-DF2 agree on its charge at mid-gap. From the vacuum, the 4 functionals' (+1/0) levels span 0.35 eV, or 17% of HSE06's gap.", "states": [{"charge": 1, "method": "HSE06", "net_spin_μB": 0, "structure": "One I lies 0.56 Å outwards from a site of S, with 3 Zr at 3.06 Å.", "Bader_charges_e": ["I -0.55"], "one_electron_levels_in_the_gap_eV": {"HSE06": [], "r²SCAN+rVV10 with spin–orbit coupling": []}, "charge_correction_eV": 0.47, "nearest_atoms": ["I 0.00 0.00 2.02", "Zr 0.00 -2.28 -0.02", "Zr -1.98 1.14 -0.02", "Zr 1.97 1.14 -0.02", "S 0.00 2.07 -1.33", "S 1.79 -1.03 -1.33", "S -1.79 -1.03 -1.33", "S -1.86 3.20 1.46", "S 1.85 -3.21 1.46", "S 1.86 3.20 1.46", "S -1.85 -3.21 1.46", "S 3.70 0.01 1.46", "S -3.71 0.01 1.46"]}, {"charge": 0, "method": "HSE06", "net_spin_μB": 1, "structure": "One I lies 0.55 Å outwards from a site of S, with 3 Zr at 3.06 Å.", "Bader_charges_e": ["I -0.56"], "electrons_spread_over_the_cell": 1, "one_electron_levels_in_the_gap_eV": {"HSE06": [], "r²SCAN+rVV10 with spin–orbit coupling": []}, "nearest_atoms": ["I 0.00 0.00 2.02", "Zr 1.98 1.15 -0.01", "Zr -1.98 1.15 -0.01", "Zr 0.00 -2.28 -0.02", "S 0.00 2.08 -1.32", "S 1.79 -1.03 -1.33", "S -1.80 -1.03 -1.33", "S -1.86 3.21 1.46", "S 1.85 -3.21 1.46", "S 1.86 3.21 1.46", "S -1.85 -3.21 1.46", "S 3.71 0.01 1.46", "S -3.71 0.01 1.46"]}], "run_times": ["r²SCAN+rVV10 single point in our DFT code (36 atoms): 11 s on 4 vCPUs (AMD EPYC).", "r²SCAN+rVV10 rough relaxations of the search, up to eight in turn, in our DFT code, 12 runs (36 atoms): 27 to 1,055 s each on 4 vCPUs (AMD EPYC, AMD EPYC 9755, Intel Xeon).", "relaxations with a learned potential, and not DFT (36 atoms): 5 s on one shared H100.", "r²SCAN+rVV10 single point in our DFT code, 4 runs (108 atoms): 29 to 164 s each on 16 vCPUs (AMD EPYC, AMD EPYC 9755).", "r²SCAN+rVV10 relaxation in our DFT code, 5 runs (108 atoms): 99 to 376 s each on 16 vCPUs (AMD EPYC 9755).", "HSE06 single point in our DFT code (108 atoms): 15 s on one H200.", "HSE06 relaxation in our DFT code, 2 runs (108 atoms): 12 to 14 s each on one H100.", "HSE06 search for a lower electronic state in our DFT code, 2 runs (108 atoms): 36 to 38 s each on one H100.", "r²SCAN+rVV10 search for a lower electronic state in our DFT code, 2 runs (108 atoms): 323 to 359 s each on 16 vCPUs (AMD EPYC 9755).", "screened hybrid single point in our DFT code (108 atoms): 24 s on one H100.", "screened hybrid single point with a search for a lower electronic state in our DFT code, 2 runs (108 atoms): 36 to 102 s each on one H100.", "rev-vdW-DF2 single point in our DFT code (108 atoms): 21 s on 16 vCPUs (AMD EPYC).", "rev-vdW-DF2 relaxation with a search for a lower electronic state in our DFT code, 2 runs (108 atoms): 89 to 149 s each on 16 vCPUs (AMD EPYC 9755, Intel Xeon 6975P-C).", "r²SCAN+rVV10 spin–orbit single point in our DFT code (108 atoms): 16 s on one H200.", "r²SCAN+rVV10 spin–orbit single point with a search for a lower electronic state in our DFT code, 2 runs (108 atoms): 17 to 28 s each on one H100."]}